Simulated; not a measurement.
{"series": "Reduction of W(VI) with n × fluoride, at a net charge of 0, to W(V), with no proton", "what_changes": "the number of ligands, n", "about": "These values are gathered from the members' own records, and the series may have further members that aren't given here. A pair of members is compared in the methods that have both. The methods disagree on it if two put it in opposite orders, each by more than any stated margin, and it's otherwise too close to tell if one is within that margin. Signs are counted likewise. A percentage is null where the mean size is within the margin. Agreement between methods doesn't show that they're right.", "quantities": [{"quantity": "standard potential against the hydrogen electrode, in V, with 12 outer waters", "methods_and_checks": ["Single points in def2-TZVPD and SMD water, with any CCSD(T) in a local approximation (DLPNO) and near its basis limit, on B3LYP-D4's structures and vibrations of the lowest forms that a learned potential proposed, at 25 °C. Any CCSD(T) has ωB97M-V's outer waters. All methods share their arrangements, which scatter by about 6 kJ/mol a solute, so small differences between members may be chance. Against 76 potentials that were measured, or follow from measured constants, ωB97M-V's values with 12 outer waters were 0.20 V off on average (34% of their mean size), with a mean error of +0.12. The other methods' average misses were: PBE0-D3(BJ) 0.19, r²SCAN-D4 0.31, CCSD(T) 0.08 (on 12). Between like-charged cases that differ only in the ion or the ligand, the 104 changes were off by 35% of their measured mean size, and 96% of the 83 of 0.2 V or more had the right sign. Within one oxidation state, the 46 changes were off by 14% of their measured mean size, and 100% of the 35 of 0.2 V or more had the right sign. The check of ωB97M-V, whose marks were 0.3 V, 50% and 85%, was passed."], "members": [{"member": "n = 1", "note": "[WO₂F(OH)(H₂O)₂] + e⁻ ⇌ [WOF(OH)₃]⁻ + H₂O.", "ωB97M-V": -0.62, "PBE0-D3(BJ)": -0.57, "r²SCAN-D4": -0.91}, {"member": "n = 2", "note": "[WO₂F₂(H₂O)₂] + e⁻ ⇌ [WOF₂(OH)₂]⁻ + H₂O.", "ωB97M-V": -0.66, "PBE0-D3(BJ)": -0.66, "r²SCAN-D4": -0.99}, {"member": "n = 3", "note": "[WOF₃(OH)(H₂O)] + e⁻ ⇌ [WOF₃(OH)(H₂O)]⁻.", "ωB97M-V": -0.28, "PBE0-D3(BJ)": -0.42, "r²SCAN-D4": -0.69}, {"member": "n = 4", "note": "[WOF₄(H₂O)] + e⁻ ⇌ [WOF₄(H₂O)]⁻.", "ωB97M-V": 0.21, "PBE0-D3(BJ)": 0.11, "r²SCAN-D4": -0.2}], "agreement": {"margin": 0.05, "all methods": {"on_each_member's_sign": {"agree": 3, "disagree": 1}, "on_each_pair's_order": {"agree": 5, "disagree": 0, "too_close_to_tell": 1}}, "PBE0-D3(BJ) against ωB97M-V": {"on_each_member's_sign": {"agree": 4, "disagree": 0}, "on_each_pair's_order": {"agree": 5, "disagree": 0, "too_close_to_tell": 1}, "mean_difference": -0.0475, "mean_absolute_difference_as_percent_of_the_mean_size": 16.4, "mean_absolute_difference_in_changes_between_members_as_percent_of_their_mean_size": 22.7}, "r²SCAN-D4 against ωB97M-V": {"on_each_member's_sign": {"agree": 3, "disagree": 1}, "on_each_pair's_order": {"agree": 5, "disagree": 0, "too_close_to_tell": 1}, "mean_difference": -0.36, "mean_absolute_difference_as_percent_of_the_mean_size": 81.4, "mean_absolute_difference_in_changes_between_members_as_percent_of_their_mean_size": 14.9}}}, {"quantity": "standard potential against the hydrogen electrode, in V, with no outer waters", "methods_and_checks": ["Single points in def2-TZVPD and SMD water, with any CCSD(T) in a local approximation (DLPNO) and near its basis limit, on B3LYP-D4's structures and vibrations of the lowest forms that a learned potential proposed, at 25 °C. Each species' form was chosen by ωB97M-V, allowing for outer waters, and so needn't be its lowest without them, or in another method. Against 76 potentials that were measured, or follow from measured constants, ωB97M-V's values with no outer waters were 0.47 V off on average (83% of their mean size), with a mean error of +0.43. The other methods' average misses were: PBE0-D3(BJ) 0.36, r²SCAN-D4 0.27, LC-ωPBE-D3(BJ) 0.44, CCSD(T) 0.29 (on 12). Between like-charged cases that differ only in the ion or the ligand, the 104 changes were off by 29% of their measured mean size, and 99% of the 83 of 0.2 V or more had the right sign. Within one oxidation state, the 46 changes were off by 18% of their measured mean size, and 100% of the 35 of 0.2 V or more had the right sign. The check of ωB97M-V, whose marks were 0.3 V, 50% and 85%, was missed."], "members": [{"member": "n = 1", "note": "[WO₂F(OH)(H₂O)₂] + e⁻ ⇌ [WOF(OH)₃]⁻ + H₂O.", "ωB97M-V": -0.42, "PBE0-D3(BJ)": -0.61, "r²SCAN-D4": -0.9, "LC-ωPBE-D3(BJ)": -0.47}, {"member": "n = 2", "note": "[WO₂F₂(H₂O)₂] + e⁻ ⇌ [WOF₂(OH)₂]⁻ + H₂O.", "ωB97M-V": -0.32, "PBE0-D3(BJ)": -0.51, "r²SCAN-D4": -0.81, "LC-ωPBE-D3(BJ)": -0.37}, {"member": "n = 3", "note": "[WOF₃(OH)(H₂O)] + e⁻ ⇌ [WOF₃(OH)(H₂O)]⁻.", "ωB97M-V": -0.11, "PBE0-D3(BJ)": -0.37, "r²SCAN-D4": -0.65, "LC-ωPBE-D3(BJ)": -0.21}, {"member": "n = 4", "note": "[WOF₄(H₂O)] + e⁻ ⇌ [WOF₄(H₂O)]⁻.", "ωB97M-V": 0.15, "PBE0-D3(BJ)": -0.11, "r²SCAN-D4": -0.4, "LC-ωPBE-D3(BJ)": 0.04}, {"member": "n = 5", "note": "[WF₅(OH)] + e⁻ ⇌ [WF₅(OH)]⁻. Its record lists a doubt.", "ωB97M-V": 0.68, "PBE0-D3(BJ)": 0.39, "r²SCAN-D4": 0.07, "LC-ωPBE-D3(BJ)": 0.57}], "agreement": {"margin": 0.05, "all methods": {"on_each_member's_sign": {"agree": 4, "disagree": 1}, "on_each_pair's_order": {"agree": 10, "disagree": 0}}, "PBE0-D3(BJ) against ωB97M-V": {"on_each_member's_sign": {"agree": 4, "disagree": 1}, "on_each_pair's_order": {"agree": 10, "disagree": 0}, "mean_difference": -0.238, "mean_absolute_difference_as_percent_of_the_mean_size": 70.8, "mean_absolute_difference_in_changes_between_members_as_percent_of_their_mean_size": 10.1}, "r²SCAN-D4 against ωB97M-V": {"on_each_member's_sign": {"agree": 4, "disagree": 1}, "on_each_pair's_order": {"agree": 10, "disagree": 0}, "mean_difference": -0.534, "mean_absolute_difference_as_percent_of_the_mean_size": 158.9, "mean_absolute_difference_in_changes_between_members_as_percent_of_their_mean_size": 12.0}, "LC-ωPBE-D3(BJ) against ωB97M-V": {"on_each_member's_sign": {"agree": 4, "disagree": 0, "too_close_to_tell": 1}, "on_each_pair's_order": {"agree": 10, "disagree": 0}, "mean_difference": -0.084, "mean_absolute_difference_as_percent_of_the_mean_size": 25.0, "mean_absolute_difference_in_changes_between_members_as_percent_of_their_mean_size": 6.7}}}]}